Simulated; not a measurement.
{"formula": "Ba2CoO4", "space_group": "Pnma", "property": "band gap and magnetic moments under pressure", "method": {"name": "r²SCAN+U (U = 2.3 eV on Co), from cells of slightly less and more volume with the shape and atoms relaxed, at 0 K", "program": "dft", "known_error": "In our tests of r²SCAN on nine mostly stiff crystals without moments, the gap's dE/d ln V was on average 1.0 eV from the measured one and its dE/dP 7 meV per GPa, though a soft crystal's error per GPa can be many times that, and those tests say nothing of a magnet's slopes."}, "notes": ["The remaining notes are on the crystal's structure and ground state.", "In our tests on oxides, the gap in r²SCAN with a U missed measured ones by 0.5 eV on average, and was about as often too wide as too narrow.", "r²SCAN+U can choose the wrong magnetic order, or give one to a crystal that really has none."], "caution": "Some of these results are doubtful; see the notes after them.", "values": {"gap_slope_with_pressure_meV_per_GPa": -11.2, "gap_slope_with_log_volume_eV": 0.73, "least_direct_gap_slope_with_log_volume_eV": 0.69, "log_moment_slope_with_log_volume": 0.06, "hydrostatic_bulk_modulus_GPa": 65.0}, "structure": {"cell": {"a": 7.633, "b": 5.878, "c": 10.494}, "sites": [["Ba", "4c", 0.0111, 0.25, 0.1905], ["Ba", "4c", 0.3514, 0.25, 0.9223], ["Co", "4c", 0.2761, 0.25, 0.5775], ["O", "4c", 0.0089, 0.25, 0.9162], ["O", "4c", 0.1912, 0.25, 0.4166], ["O", "8d", 0.1838, 0.0015, 0.6483]], "relaxed_in": "r²SCAN+U (U = 2.3 eV on Co)", "starting_structure": "a calculated one from the Materials Project"}, "ground_state": {"method": "r²SCAN+U", "program": "dft", "energy_above_hull_meV_per_atom": 0, "band_gap_eV": 1.88, "magnetic_order": "antiferromagnetic"}, "notes_on_the_results": {"notes": ["With 2% less and more volume (steps of 0.02 in ln V), and the shape and atoms relaxed, in the same magnetic order, the pressure changes by +1.37 and −1.23 GPa, which is a bulk modulus of 65.0 GPa. Each 1% of volume changes a by 0.15%, b by 0.38% and c by 0.46%.", "The r²SCAN+U gap changes by −15 meV when squeezed and by +14 meV when stretched, so dE/d ln V is 0.73 eV and dE/dP is −11.2 meV per GPa.", "The least direct gap changes by −14 meV when squeezed and by +13 meV when stretched, so its dE/d ln V is 0.69 eV and its dE/dP is −10.6 meV per GPa.", "The integral of the spin density's size, which is 0.73 μB per atom, changes by −0.13% when squeezed and by +0.12% when stretched, so d ln m/d ln V is 0.06.", "Its elastic constants didn't settle whether the structure is mechanically stable, and these results are for it with its symmetry kept.", "A slope of under 1 eV in the volume is within the method's error, so even its sign is unsure."]}, "run_times": {"this_property": ["r²SCAN+U relaxation in a fixed cell, 7 runs (56 atoms, 54 k-points, spin-polarised): from 82 s (2 steps) to 2.5 min (5 steps) on 16 vCPUs (AMD EPYC), summing to 14 min.", "r²SCAN+U single point with band energies, 3 runs (56 atoms, 54 k-points, bands at 23 k-points, spin-polarised): 78 to 79 s each on 16 vCPUs (AMD EPYC), summing to 3.9 min.", "Together these used 4.7 vCPU-hours."]}}